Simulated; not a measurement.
{"formula": "Cs2NpPu2S6", "space_group": "C2/m", "property": "Mössbauer parameters", "of": {"nucleus": "237Np"}, "method": {"name": "r²SCAN+rVV10", "program": "dft", "known_error": "In our tests its isomer shifts missed 6 measured ones by 6 mm/s on average, of a range of 92."}, "notes": ["The parameters are for atoms at rest. They are calculated with harder PAW data than usual. Velocities are for the γ ray of 59.54 keV. The coupling is eQVzz, for the ground level's tabulated quadrupole moment Q of +3886 mb (Stone, IAEA, INDC(NDS)-0833, 2021).", "The isomer shift is against NpAl₂, from the density at the nucleus by a straight line that is fitted to the measured shifts of 6 sites. So few sites, of which only one is in a metal, make the known error itself unsure. The one of Np(VI) was missed by 16 mm/s when it was left out of the fit. We haven't compared this nucleus's calculated couplings with measured ones.", "Spin–orbit coupling is left out, which can move the gradients at and beside Np and Pu. In our tests it moved some heavy elements' by next to nothing, and Bi's in Bi₂Se₃ by over half.", "The gradients are those of the magnetic state, whose order, uneven filling of the orbitals or slight distortion can give a site a gradient or an asymmetry that the structure's symmetry forbids.", "The remaining notes are on the crystal's structure and ground state.", "A partly filled 5f shell has several states in r²SCAN, and a calculation can end in one that is up to 0.1 eV per atom above the lowest, with another gap and another ranking of the magnetic orders.", "The ground state's moments on neptunium and plutonium are the spins alone, without the orbital moments that spin–orbit coupling brings. The real moments on neptunium and plutonium, and their order, may be quite different, or they may vanish.", "r²SCAN puts the filled 5f levels of neptunium and plutonium too high and the empty ones too low, so the real gap may be much wider than r²SCAN's.", "r²SCAN+rVV10 can choose the wrong magnetic order, or give one to a crystal that really has none."], "caution": "The crystal's structure or ground state is in some doubt; see the notes after the results.", "values": {"sites": {"Np": {"isomer_shift_mm_per_s": 0, "quadrupole_coupling_mm_per_s": null}}}, "structure": {"cell": {"a": 7.072, "b": 12.322, "c": 8.461, "beta": 106.48}, "sites": [["Cs", "4g", 0, 0.1687, 0], ["Np", "2c", 0, 0, 0.5], ["Pu", "4h", 0, 0.3341, 0.5], ["S", "4i", 0.2644, 0, 0.3213], ["S", "8j", 0.2217, 0.163, 0.6776]], "relaxed_in": "r²SCAN+rVV10", "starting_structure": "a calculated one from the Alexandria database"}, "ground_state": {"method": "r²SCAN+rVV10", "program": "dft", "energy_above_hull_meV_per_atom": 0, "magnetic_order": "ferromagnetic", "kind_of_order_is_decided_in_this_method": false}, "notes_on_the_results": {"notes": ["At Np the calculation gives a quadrupole coupling eQVzz of +33.15 mm/s, from Vzz = +16.9 at 62° to its shortest bond (to S) and η = 0.06, with Vzz in 10²¹ V/m².", "No quadrupole coupling is given as a value, since the f shell may be partly filled, and this calculation can't be relied on for which of its orbitals are filled.", "No hyperfine field is given, since at Np it usually comes mostly from the 5f electrons' orbital moment, which needs spin–orbit coupling.", "The remaining notes are on the crystal's structure and ground state.", "The magnetic order is undecided, since the runs disagree on how the lowest states rank.", "The magnetic order is in doubt, since the runs that ranked the orders may have filled the orbitals differently."]}, "run_times": {"this_property": ["r²SCAN+rVV10 single point with electric field gradients (11 atoms, 108 k-points, spin-polarised, 800 eV cutoff): 34 min on 16 vCPUs (Intel Xeon)."]}}